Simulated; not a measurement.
{"formula": "K3Bi2V3O12", "space_group": "C2/c", "property": "refractive index and optical absorption", "method": {"name": "r²SCAN by independent particles, moved to HSE06's gap, without excitons, local fields, phonons or spin–orbit coupling", "program": "dft", "known_error": "In our tests on 54 crystals with direct gaps over 1.2 eV, it missed the refractive index measured below the gap by 3% on average, while Abbe numbers were about a quarter too high, and absorption near the edge was often only half the measured."}, "notes": ["If p, d or f levels of Bi form a band edge, spin–orbit coupling mixes them, which can brighten a weak or forbidden transition, though not one that parity forbids, and can shrink the spread between polarisations.", "The onsets share the error of HSE06's gap. In our tests on 35 oxides of early transition metals to which it gave over 4 eV, HSE06's gap was always wider than the measured one, mostly an edge of absorption, by 1.0 eV on average.", "Coordinates of k are in the reciprocal axes of the conventional cell.", "The remaining notes are on the crystal's structure and ground state.", "With spin–orbit coupling a gap in r²SCAN is usually too narrow, so it needn't be nearer the real one than the gap without."], "caution": "Some of these results are doubtful; see the notes after them.", "values": {"refractive_index_at_long_wavelengths": 2.0, "electronic_permittivity": 4.01, "refractive_index_at_589_nm": 2.06, "refractive_index_at_589_nm_by_polarisation": {"at 48° from a": 2.04, "along b": 2.08, "at 25° from c": 2.08}, "birefringence_at_long_wavelengths": 0.037, "birefringence_at_589_nm": 0.041, "abbe_number": 22, "onset_of_direct_absorption_at_1_per_μm_eV": 4.17, "onset_above_band_gap_eV": 0.02, "onset_of_direct_absorption_at_10_per_μm_eV": 4.28, "direct_absorption_at_589_nm_per_μm": 0, "efficiency_of_an_ideal_solar_cell_0.5_μm_thick_by_direct_absorption_percent": 0.0}, "structure": {"cell": {"a": 13.949, "b": 13.833, "c": 7.123, "beta": 113.09}, "sites": [["K", "4a", 0, 0, 0], ["K", "4e", 0, 0.2258, 0.25], ["K", "4e", 0, 0.4837, 0.25], ["Bi", "8f", 0.2345, 0.3544, 0.154], ["V", "4e", 0, 0.7441, 0.25], ["V", "8f", 0.241, 0.3891, 0.6372], ["O", "8f", 0.0709, 0.3313, 0.9531], ["O", "8f", 0.0746, 0.184, 0.6712], ["O", "8f", 0.1473, 0.0635, 0.3554], ["O", "8f", 0.1652, 0.4804, 0.6581], ["O", "8f", 0.1761, 0.3348, 0.4015], ["O", "8f", 0.2346, 0.1918, 0.156]], "relaxed_in": "r²SCAN", "starting_structure": "a measured one from the Crystallography Open Database"}, "ground_state": {"method": "r²SCAN", "program": "dft", "energy_above_hull_meV_per_atom": 0, "magnetic_order": "none"}, "notes_on_the_results": {"notes": ["Every transition is moved up by 0.93 eV, which makes the least direct gap 4.17 eV, as in HSE06. That is also its band gap, to within 0.02 eV.", "The transition across r²SCAN's least direct gap, at a point near k = (0.28, 0, 0.44), is weak: its Kane energy 2|p|²/m is 0.56 eV, as a mean over polarisations. That is summed over the 2 transitions within about 0.03 eV of the lowest. The first transition at that point whose mean Kane energy is 1 eV or more lies 1.09 eV higher.", "Some polarisation reaches 1 per μm at 4.17 eV, and at 4.49 eV all of them do, a spread of 0.31 eV. The first polarisation lies at 6° from c and the last nearly perpendicular to the bc plane, 86° apart.", "Up to 11 eV, the mean ε₂, smoothed by 0.1 eV, has peaks of 1.5 at 4.4 eV, 4.6 at 5.7 eV, 6.2 at 7.6 eV and 6.5 at 8.6 eV.", "Spin–orbit coupling, which is left out, narrows the least direct gap by 0.36 eV, and may move the onsets by as much.", "The remaining notes are on the crystal's structure and ground state.", "The ground state's band edges weren't searched for again with spin–orbit coupling, so its gap with that may be too wide.", "Without spin–orbit coupling, a wide gap in r²SCAN of an oxide of Bi is typically within about 10% of the measured edge of absorption."]}, "run_times": {"this_property": ["HSE06 single point with band energies (40 atoms, 12 k-points, bands at 6 k-points): 86 s on 16 vCPUs (AMD EPYC).", "r²SCAN single point with independent-particle optics (40 atoms, 32 k-points, 16-point k-mesh for the optics, 328 bands, k·p interpolation between the k-points): 55 s on 16 vCPUs (AMD EPYC).", "r²SCAN single point with independent-particle optics (40 atoms, 32 k-points, 1 k-point for the optics, 96 empty bands): 39 s on 16 vCPUs (AMD EPYC).", "Together these used 48 vCPU-minutes."]}}